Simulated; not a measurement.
{"formula": "CuZnPdO4", "space_group": "Imma", "property": "effective masses", "method": {"name": "r²SCAN without spin–orbit coupling or phonons, as the bare bands' conductivity masses, averaged over each edge's carriers at 300 K", "program": "The DFT code and BoltzTraP2 26.3.1", "known_error": "We have no test on magnets or on bands as narrow as its holes', whose masses depend strongly on the functional, and whose real carriers often hop as small polarons."}, "notes": ["A carrier's mass is the harmonic mean over directions.", "The distance to the next band is the least at one k-point, among the states within 0.1 eV of the edge.", "The masses are averaged over magnetic domains.", "The moments are held in their order, which a real crystal may have lost at 300 K. Another order, even of nearly the same energy, can halve or double a heavy mass.", "The remaining notes are on the crystal's structure and ground state.", "r²SCAN binds monovalent Cu in oxides too weakly against divalent Cu and the metal, by about 0.1 eV for each Cu atom in our test against measurement. So it makes Cu₂O unstable against CuO and Cu, though the real one is stable.", "r²SCAN can choose the wrong magnetic order, or give one to a crystal that really has none."], "caution": "Some of these results are doubtful; see the notes after them.", "values": {"electron_mass_mₑ": 0.46, "electron_masses_by_direction_mₑ": {"along c": 0.36, "along a": 0.43, "along b": 0.68}, "electron_density_of_states_mass_mₑ": 0.45, "effective_density_of_conduction_states_at_300_K_per_cm3": 7.7e+18, "distance_to_the_next_conduction_band_of_its_spin_eV": 0.21, "hole_mass_mₑ": 3.7, "hole_masses_by_direction_mₑ": {"along c": 2.0, "along b": 5.7, "along a": 7.2}, "hole_density_of_states_mass_mₑ": 4.4, "effective_density_of_valence_states_at_300_K_per_cm3": 2.4e+20, "distance_to_the_next_valence_band_of_its_spin_eV": 0.02}, "structure": {"cell": {"a": 5.684, "b": 5.952, "c": 9.02}, "sites": [["Cu", "4c", 0.25, 0.25, 0.25], ["Zn", "4e", 0, 0.25, 0.6577], ["Pd", "4a", 0, 0, 0], ["O", "8h", 0, 0.0277, 0.2226], ["O", "8i", 0.2358, 0.25, 0.9856]], "relaxed_in": "r²SCAN", "starting_structure": "a calculated one from the Alexandria database"}, "ground_state": {"method": "r²SCAN", "program": "dft", "energy_above_hull_meV_per_atom": 1, "magnetic_order": "antiferromagnetic"}, "notes_on_the_results": {"notes": ["The gap of these bands, 0.33 eV, is well under HSE06's, 1.95, but HSE06 can overstate the gaps of such compounds, so either may be the nearer.", "The magnetic cell is twice as large as the crystal's primitive cell. That folds the bands, so the next band can be the same one, brought from another wavevector.", "The remaining notes are on the crystal's structure and ground state.", "Without a U, the gap in r²SCAN of a compound with moments on an open d shell can be several times too narrow."]}, "run_times": {"this_property": ["r²SCAN single point with band energies, 6 runs (28 atoms, 288 k-points, spin-polarised): from 2.0 min (bands at 57 k-points) to 4.5 min (bands at 320 k-points) on 16 vCPUs (AMD EPYC), summing to 18 min.", "BoltzTraP2, band interpolation and Boltzmann transport (28 atoms, 14 bands, 573 irreducible k-points): 27 s on 4 vCPUs (Intel Xeon).", "Together these used 4.8 vCPU-hours."]}}